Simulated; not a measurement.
{"formula": "Ca2MnAl2Si3O12(OH)", "space_group": "P2_1/m", "property": "band gap and magnetic moments under pressure", "method": {"name": "r²SCAN+U (U = 1.7 eV on Mn), from cells of slightly less and more volume with the shape and atoms relaxed, at 0 K", "program": "dft", "known_error": "In our tests of r²SCAN on nine mostly stiff crystals without moments, the gap's dE/d ln V was on average 1.0 eV from the measured one and its dE/dP 7 meV per GPa, though a soft crystal's error per GPa can be many times that, and those tests say nothing of a magnet's slopes."}, "notes": ["The remaining notes are on the crystal's structure and ground state.", "In our tests on oxides, the gap in r²SCAN with a U missed measured ones by 0.5 eV on average, and was about as often too wide as too narrow.", "r²SCAN+U can choose the wrong magnetic order, or give one to a crystal that really has none."], "caution": "Some of these results are doubtful; see the notes after them.", "values": {"gap_slope_with_pressure_meV_per_GPa": null, "gap_slope_with_log_volume_eV": null, "least_direct_gap_slope_with_log_volume_eV": null, "log_moment_slope_with_log_volume": 0.07, "hydrostatic_bulk_modulus_GPa": 128}, "structure": {"cell": {"a": 8.834, "b": 5.698, "c": 10.131, "beta": 115.55}, "sites": [["Ca", "2e", 0.2473, 0.25, 0.3482], ["Ca", "2e", 0.4034, 0.25, 0.0713], ["Mn", "2e", 0.2959, 0.25, 0.7219], ["Al", "2a", 0, 0, 0], ["Al", "2c", 0, 0, 0.5], ["H", "2e", 0.0605, 0.25, 0.83], ["Si", "2e", 0.6602, 0.25, 0.4547], ["Si", "2e", 0.6833, 0.25, 0.7734], ["Si", "2e", 0.8138, 0.25, 0.1806], ["O", "2e", 0.0604, 0.25, 0.6322], ["O", "2e", 0.0891, 0.25, 0.934], ["O", "2e", 0.4882, 0.25, 0.3139], ["O", "2e", 0.5295, 0.25, 0.8178], ["O", "2e", 0.6104, 0.25, 0.5941], ["O", "2e", 0.9312, 0.25, 0.0915], ["O", "2e", 0.9554, 0.25, 0.3554], ["O", "4f", 0.2025, 0.5177, 0.1652], ["O", "4f", 0.2295, 0.5102, 0.5316], ["O", "4f", 0.3079, 0.5218, 0.8575]], "relaxed_in": "r²SCAN+U (U = 1.7 eV on Mn)", "starting_structure": "a calculated one from the Materials Project"}, "ground_state": {"method": "r²SCAN+U", "program": "dft", "energy_above_hull_meV_per_atom": 0, "band_gap_eV": 1.99, "magnetic_order": "antiferromagnetic"}, "notes_on_the_results": {"notes": ["With 2% less and more volume (steps of 0.02 in ln V), and the shape and atoms relaxed, in the same magnetic order, the pressure changes by +2.67 and −2.43 GPa, which is a bulk modulus of 128 GPa. Each 1% of volume changes a by 0.35%, b by 0.27% and c by 0.39%, and the angles too.", "The r²SCAN+U gap changes by +10 meV when squeezed and by −19 meV when stretched. Those make no single slope. The squeezed side alone gives a dE/d ln V of −0.49 eV and the stretched side −0.97, and neither counts as a result.", "The least direct gap changes by +12 meV when squeezed and by −20 meV when stretched. Those make no single slope. The squeezed side alone gives a dE/d ln V of −0.59 eV and the stretched side −1.00, and neither counts as a result.", "The integral of the spin density's size, which is 0.19 μB per atom, changes by −0.13% when squeezed and by +0.14% when stretched, so d ln m/d ln V is 0.07."]}, "run_times": {"this_property": ["r²SCAN+U relaxation in a fixed cell, 11 runs (88 atoms, 48 k-points, spin-polarised): from 2.5 min (2 steps) to 6.3 min (6 steps) on 16 vCPUs (AMD EPYC), summing to 45 min.", "r²SCAN+U single point with band energies, 3 runs (88 atoms, 48 k-points, bands at 54 k-points, spin-polarised): 2.7 to 3.0 min each on 16 vCPUs (AMD EPYC), summing to 8.7 min.", "Together these used 14 vCPU-hours."]}}